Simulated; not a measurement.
{"material": "BaZrO₃/Sr₀.₅Pb₀.₅HfO₃ on Sr₀.₅Pb₀.₅HfO₃(001)", "family": "junctions of perovskite oxides", "design": {"substrate": "Sr0.5Pb0.5HfO3", "face": "001", "first": "BaZrO3", "second": "Sr0.5Pb0.5HfO3"}, "junction": "BaZrO₃/Sr₀.₅Pb₀.₅HfO₃ on Sr₀.₅Pb₀.₅HfO₃(001)", "structure": "perovskite", "substrate": "Sr₀.₅Pb₀.₅HfO₃", "face": "(001)", "method": {"program": "dft", "version": "0.2.0 for most permittivities and relaxations of superlattices", "settings": "PAW at 520 eV. Each layer is relaxed in r²SCAN as a strained bulk crystal. Its band edges are those of a dielectric-dependent hybrid, which is PBE0 with its share of exact exchange set once to the inverse of the layer's electronic permittivity in r²SCAN. r²SCAN adds the shifts from a finer k-mesh and from spin–orbit coupling. The potentials at the atoms of an r²SCAN superlattice line up the two layers, whose middles are held while the interfaces relax, and the barriers are the mean of its two interfaces'."}, "check_against_measurements": {"summary": "The barrier for holes was compared with five measured junctions (Schafranek et al., 2011; Treske et al., 2015; Baniecki et al., 2017; Kim et al., 2019; Hoffmann et al., 2026), which are too few for a verdict. Two of the five are photoemission values that their authors think 0.3 and 0.4 eV too small, and two more junctions were left out since laboratories disagree. Its mean error was 0.58 eV in a value, more than the measured values' mean size of 0.34 eV, and 0.43 eV in a change between two junctions, which beats predicting no change (0.73 eV) only through one of the five. Two barriers calculated as 1.1 eV were measured as 0.16 and 0.30 eV, and one calculated as −0.54 eV as 0.15 eV. HSE06, which hadn't been chosen beforehand, did better on the same five, with 0.37 eV in a value and 0.16 eV in a change. The barrier for electrons did worse than predicting no change, with a mean error of 1.2 eV on six junctions, whose values were derived from valence offsets and gaps, or from tunnelling fits that their authors call underestimates (Kim et al., 2017 and 2019; Cho et al., 2021). Alloys and the gaps are unchecked.", "properties": {"barrier for holes": {"bar": "missed, with too few cases, an error in a change of 0.43 eV, against a bar of 0.35 and 0.73 for predicting no change, and an error in a value of 0.58 eV, against a bar of 0.17", "least_change_taken_as_resolved": "0.75 eV"}}, "failed": {"barrier for electrons": "an error in a change of 0.83 eV, against a bar of 0.13 and 0.27 for predicting no change"}}, "warnings": "An alloy is one small ordered cell, the interfaces are undoped, and the atoms don't vibrate. Whether a layer could be grown, or would relax its strain, separate or take another structure, is untested. Each bulk layer keeps a centre of inversion, so a ferroelectric is calculated unpolarised. The superlattice's free planes can polarise. In five junctions with a titanate, barring their moves in the plane changed the r²SCAN line-up by up to 0.05 eV. Relaxed in the DFT code's r²SCAN, eleven alloys' lattice constants lay from 0.1% below to 0.8% above the interpolated ones, so an alloy's strains can be out by that much. Two B cations in equal amounts are in rock-salt order, whose gap may be far from a random alloy's. The layers share an AO plane at one interface and a BO₂ plane at the other, and the barriers are the mean of the two. Those planes leave no charge even where the cations' valences differ, so any electron gas is left out.", "definitions": "The barrier for electrons is the second layer's conduction edge less the first's, and that for holes is the first's valence edge less the second's. Of the four methods, the last is the result, and the only one that the check against measurements speaks of. The substrate only sets the lattice in the plane. Strain is positive under tension, against a lattice that in an alloy is interpolated linearly between calculated ones.", "barriers_from_the_first_layer_into_the_second_eV": {"r²SCAN": {"electrons": 0.795, "holes": -0.774}, "HSE06": {"electrons": 0.721, "holes": -1.066}, "dielectric-dependent hybrid": {"electrons": 0.669, "holes": -1.134}, "that hybrid with spin–orbit coupling": {"electrons": 0.119, "holes": -1.14}}, "calculated_alignment": "staggered (type II)", "layers": [{"material": "BaZrO₃", "is_an_ordered_model_of_an_alloy": false, "strains_along_the_cell_vectors_in_the_plane_percent": [-2.52, -2.52], "principal_strains_in_the_plane_percent": [-2.52, -2.52], "strain_along_the_growth_percent": 1.71, "mean_bonds_A": {"Zr–O": 2.09}, "mean_B_O_B_angles_degrees": {"in the plane": 165.3, "across the plane": 180.0}, "electronic_permittivity_r2scan": 4.51, "share_of_exact_exchange": 0.222, "orbitals_of_the_edges_r2scan": {"valence": {"O 2p": 0.986, "Ba 5p": 0.006}, "conduction": {"O 2p": 0.012, "Zr 4d": 0.987}}, "gap_eV": {"r²SCAN": 3.839, "HSE06": 4.82, "dielectric-dependent hybrid": 5.318, "that hybrid with spin–orbit coupling": 5.292}, "structure_before_relaxing_A": {"symbols": ["O", "O", "O", "O", "O", "O", "O", "O", "O", "O", "O", "O", "Zr", "Zr", "Zr", "Zr", "Ba", "Ba", "Ba", "Ba"], "cell": [[5.797, 0.0, 0.0], [0.0, 5.797, 0.0], [0.0, 0.0, 8.5399]], "positions": [[1.304325, 1.594175, -0.213506], [4.202825, 1.304325, 0.213506], [1.594175, 4.492675, -0.213506], [4.492675, 4.202825, 0.213506], [0.289839, 0.0, 2.134975], [2.608661, 2.8985, 2.134975], [1.594175, 1.304325, 4.483456], [4.492675, 1.594175, 4.056444], [1.304325, 4.202825, 4.483456], [4.202825, 4.492675, 4.056444], [-0.289839, 0.0, 6.404925], [3.188339, 2.8985, 6.404925], [0.0, 0.0, 0.0], [2.8985, 2.8985, 0.0], [0.0, 0.0, 4.26995], [2.8985, 2.8985, 4.26995], [2.8985, 0.0, 2.134975], [0.0, 2.8985, 2.134975], [2.8985, 0.0, 6.404925], [0.0, 2.8985, 6.404925]]}, "structure_after_relaxing_A": {"symbols": ["O", "O", "O", "O", "O", "O", "O", "O", "O", "O", "O", "O", "Zr", "Zr", "Zr", "Zr", "Ba", "Ba", "Ba", "Ba"], "cell": [[5.797, 0.0, 0.0], [0.0, 5.797, 0.0], [0.0, 0.000753, 8.553954]], "positions": [[1.262827, 1.636436, 8.553681], [4.161327, 1.262818, 0.000274], [1.635673, 4.534936, 8.553681], [4.534173, 4.161318, 0.000274], [0.000903, 0.000188, 2.138489], [2.897597, 2.898688, 2.138489], [1.635673, 1.263194, 4.277251], [4.534173, 1.636059, 4.276703], [1.262827, 4.161694, 4.277251], [4.161327, 4.534559, 4.276703], [5.796097, 0.000565, 6.415466], [2.899403, 2.899065, 6.415466], [0.0, -0.0, -0.0], [2.8985, 2.8985, -0.0], [0.0, 0.000377, 4.276977], [2.8985, 2.898877, 4.276977], [2.899055, 0.000188, 2.138489], [-0.000555, 2.898688, 2.138489], [2.897945, 0.000565, 6.415466], [0.000555, 2.899065, 6.415466]]}}, {"material": "Sr₀.₅Pb₀.₅HfO₃", "is_an_ordered_model_of_an_alloy": true, "strains_along_the_cell_vectors_in_the_plane_percent": [0.0, 0.0], "principal_strains_in_the_plane_percent": [0.0, 0.0], "strain_along_the_growth_percent": -0.05, "mean_bonds_A": {"Hf–O": 2.086}, "mean_B_O_B_angles_degrees": {"in the plane": 158.7, "across the plane": 158.4}, "electronic_permittivity_r2scan": 4.86, "share_of_exact_exchange": 0.206, "orbitals_of_the_edges_r2scan": {"valence": {"O 2p": 0.768, "Pb 6s": 0.224}, "conduction": {"O 2s": 0.108, "O 2p": 0.122, "Hf 5s": 0.006, "Hf 6s": 0.013, "Hf 5d": 0.086, "Sr 5s": 0.081, "Pb 6p": 0.578}}, "gap_eV": {"r²SCAN": 3.861, "HSE06": 4.475, "dielectric-dependent hybrid": 4.852, "that hybrid with spin–orbit coupling": 4.271}, "structure_before_relaxing_A": {"symbols": ["O", "O", "O", "O", "O", "O", "O", "O", "O", "O", "O", "O", "Hf", "Hf", "Hf", "Hf", "Sr", "Pb", "Sr", "Pb"], "cell": [[5.797, 0.0, 0.0], [0.0, 5.797, 0.0], [0.0, 0.0, 8.198]], "positions": [[1.304325, 1.594175, -0.204955], [4.202825, 1.304325, 0.204955], [1.594175, 4.492675, -0.204955], [4.492675, 4.202825, 0.204955], [0.289843, 0.0, 2.0495], [2.608657, 2.8985, 2.0495], [1.304325, 1.594175, 4.303955], [4.202825, 1.304325, 3.894045], [1.594175, 4.492675, 4.303955], [4.492675, 4.202825, 3.894045], [-0.289843, 0.0, 6.1485], [3.188343, 2.8985, 6.1485], [0.0, 0.0, 0.0], [2.8985, 2.8985, 0.0], [0.0, 0.0, 4.099], [2.8985, 2.8985, 4.099], [2.8985, 0.0, 2.0495], [0.0, 2.8985, 2.0495], [2.8985, 0.0, 6.1485], [0.0, 2.8985, 6.1485]]}, "structure_after_relaxing_A": {"symbols": ["O", "O", "O", "O", "O", "O", "O", "O", "O", "O", "O", "O", "Hf", "Hf", "Hf", "Hf", "Sr", "Pb", "Sr", "Pb"], "cell": [[5.797, 0.0, 0.0], [0.0, 5.797, 0.0], [0.0, 0.0, 8.193781]], "positions": [[1.29535, 1.6045, 7.865291], [4.149808, 1.253161, 0.254018], [1.647192, 4.543839, 7.939763], [4.50165, 4.1925, 0.32849], [0.390704, 0.072312, 2.048445], [2.514724, 2.939363, 2.048445], [1.29535, 1.6045, 4.425381], [4.149808, 1.253161, 3.842872], [1.647192, 4.543839, 4.350909], [4.50165, 4.1925, 3.7684], [5.406296, -0.072312, 6.145336], [3.282276, 2.857637, 6.145336], [0.0, -0.0, 0.0], [2.8985, 2.8985, 0.0], [0.0, -0.0, 4.096891], [2.8985, 2.8985, 4.096891], [2.922827, -0.126492, 2.048445], [-0.047372, 2.822474, 2.048445], [2.874173, 0.126492, 6.145336], [0.047372, 2.974526, 6.145336]]}}], "superlattice": {"thicknesses_A": {"BaZrO₃": 23.5, "Sr₀.₅Pb₀.₅HfO₃": 26.6}, "atoms_held": [1, 3, 6, 8, 11, 14, 17, 20, 23, 26, 29, 31, 34, 36, 39, 42, 45, 48, 51, 53, 56, 59, 63, 66, 70, 73, 76, 79, 82, 85, 89, 92, 95, 98, 102, 105, 108, 111, 115, 118], "structure_before_relaxing_A": {"symbols": ["O", "O", "O", "O", "O", "O", "O", "O", "O", "O", "O", "O", "O", "O", "O", "O", "O", "O", "O", "O", "O", "O", "O", "O", "O", "O", "O", "O", "O", "O", "O", "O", "O", "Zr", "Zr", "Zr", "Zr", "Zr", "Zr", "Zr", "Zr", "Zr", "Zr", "Zr", "Ba", "Ba", "Ba", "Ba", "Ba", "Ba", "Ba", "Ba", "Ba", "Ba", "Ba", "O", "O", "O", "O", "O", "O", "O", "O", "O", "O", "O", "O", "O", "O", "O", "O", "O", "O", "O", "O", "O", "O", "O", "O", "O", "O", "O", "O", "O", "O", "O", "O", "O", "O", "O", "O", "O", "O", "O", "Hf", "Hf", "Hf", "Hf", "Hf", "Hf", "Hf", "Hf", "Hf", "Hf", "Hf", "Hf", "Hf", "Sr", "Sr", "Sr", "Pb", "Pb", "Pb", "Sr", "Sr", "Sr", "Sr", "Pb", "Pb", "Pb"], "cell": [[5.797, 0.0, 0.0], [0.0, 5.797, 0.0], [0.0, 0.002071, 50.153162]], "positions": [[1.262827, 1.637754, 50.152888], [1.262827, 1.636436, 8.553681], [1.262827, 1.637189, 17.107635], [4.161327, 1.263571, 8.554228], [4.161327, 1.264324, 17.108182], [1.635673, 4.536254, 50.152888], [1.635673, 4.534936, 8.553681], [1.635673, 4.535689, 17.107635], [4.534173, 4.162071, 8.554228], [4.534173, 4.162824, 17.108182], [0.000903, 0.000188, 2.138489], [0.000903, 0.000941, 10.692443], [0.000903, 0.001694, 19.246397], [2.897597, 2.898688, 2.138489], [2.897597, 2.899441, 10.692443], [2.897597, 2.900194, 19.246397], [1.635673, 1.263194, 4.277251], [1.635673, 1.263947, 12.831205], [1.635673, 1.2647, 21.385159], [4.534173, 1.636059, 4.276703], [4.534173, 1.636812, 12.830657], [4.534173, 1.637565, 21.384611], [1.262827, 4.161694, 4.277251], [1.262827, 4.162447, 12.831205], [1.262827, 4.1632, 21.385159], [4.161327, 4.534559, 4.276703], [4.161327, 4.535312, 12.830657], [4.161327, 4.536065, 21.384611], [5.796097, 0.000565, 6.415466], [5.796097, 0.001318, 14.96942], [2.899403, 2.899065, 6.415466], [2.899403, 2.899818, 14.96942], [2.899403, 2.900571, 23.523374], [-0.0, -0.0, -0.0], [-0.0, 0.000753, 8.553954], [-0.0, 0.001506, 17.107908], [2.8985, 2.899253, 8.553954], [2.8985, 2.900006, 17.107908], [-0.0, 0.000377, 4.276977], [-0.0, 0.00113, 12.830931], [-0.0, 0.001883, 21.384885], [2.8985, 2.898877, 4.276977], [2.8985, 2.89963, 12.830931], [2.8985, 2.900383, 21.384885], [2.899055, 0.000188, 2.138489], [2.899055, 0.000941, 10.692443], [2.899055, 0.001694, 19.246397], [5.796445, 2.898688, 2.138489], [5.796445, 2.899441, 10.692443], [5.796445, 2.900194, 19.246397], [2.897945, 0.000565, 6.415466], [2.897945, 0.001318, 14.96942], [0.000555, 2.899065, 6.415466], [0.000555, 2.899818, 14.96942], [0.000555, 2.900571, 23.523374], [1.29535, 1.606571, 25.243329], [1.29535, 1.606571, 33.43711], [1.29535, 1.606571, 41.630891], [4.149808, 1.255232, 25.825837], [4.149808, 1.255232, 34.019618], [4.149808, 1.255232, 42.213399], [4.149808, 1.253161, 0.254018], [1.647192, 4.54591, 25.317801], [1.647192, 4.54591, 33.511582], [1.647192, 4.54591, 41.705363], [4.50165, 4.194571, 25.900309], [4.50165, 4.194571, 34.09409], [4.50165, 4.194571, 42.287871], [4.50165, 4.1925, 0.32849], [0.390704, 0.074383, 27.620264], [0.390704, 0.074383, 35.814045], [0.390704, 0.074383, 44.007826], [2.514724, 2.941434, 27.620264], [2.514724, 2.941434, 35.814045], [2.514724, 2.941434, 44.007826], [1.29535, 1.606571, 29.9972], [1.29535, 1.606571, 38.190981], [1.29535, 1.606571, 46.384762], [4.149808, 1.255232, 29.414691], [4.149808, 1.255232, 37.608472], [4.149808, 1.255232, 45.802253], [1.647192, 4.54591, 29.922728], [1.647192, 4.54591, 38.116509], [1.647192, 4.54591, 46.31029], [4.50165, 4.194571, 29.340219], [4.50165, 4.194571, 37.534], [4.50165, 4.194571, 45.727781], [5.406296, 5.726759, 23.523374], [5.406296, 5.726759, 31.717155], [5.406296, 5.726759, 39.910936], [5.406296, 5.726759, 48.104717], [3.282276, 2.859708, 31.717155], [3.282276, 2.859708, 39.910936], [3.282276, 2.859708, 48.104717], [-0.0, 0.002071, 25.571819], [-0.0, 0.002071, 33.7656], [-0.0, 0.002071, 41.959381], [2.8985, 2.900571, 25.571819], [2.8985, 2.900571, 33.7656], [2.8985, 2.900571, 41.959381], [2.8985, 2.8985, -0.0], [-0.0, 0.002071, 29.66871], [-0.0, 0.002071, 37.862491], [-0.0, 0.002071, 46.056272], [2.8985, 2.900571, 29.66871], [2.8985, 2.900571, 37.862491], [2.8985, 2.900571, 46.056272], [2.922827, 5.672579, 27.620264], [2.922827, 5.672579, 35.814045], [2.922827, 5.672579, 44.007826], [5.749628, 2.824545, 27.620264], [5.749628, 2.824545, 35.814045], [5.749628, 2.824545, 44.007826], [2.874173, 0.128563, 23.523374], [2.874173, 0.128563, 31.717155], [2.874173, 0.128563, 39.910936], [2.874173, 0.128563, 48.104717], [0.047372, 2.976597, 31.717155], [0.047372, 2.976597, 39.910936], [0.047372, 2.976597, 48.104717]]}, "structure_after_relaxing_A": {"symbols": ["O", "O", "O", "O", "O", "O", "O", "O", "O", "O", "O", "O", "O", "O", "O", "O", "O", "O", "O", "O", "O", "O", "O", "O", "O", "O", "O", "O", "O", "O", "O", "O", "O", "Zr", "Zr", "Zr", "Zr", "Zr", "Zr", "Zr", "Zr", "Zr", "Zr", "Zr", "Ba", "Ba", "Ba", "Ba", "Ba", "Ba", "Ba", "Ba", "Ba", "Ba", "Ba", "O", "O", "O", "O", "O", "O", "O", "O", "O", "O", "O", "O", "O", "O", "O", "O", "O", "O", "O", "O", "O", "O", "O", "O", "O", "O", "O", "O", "O", "O", "O", "O", "O", "O", "O", "O", "O", "O", "O", "Hf", "Hf", "Hf", "Hf", "Hf", "Hf", "Hf", "Hf", "Hf", "Hf", "Hf", "Hf", "Hf", "Sr", "Sr", "Sr", "Pb", "Pb", "Pb", "Sr", "Sr", "Sr", "Sr", "Pb", "Pb", "Pb"], "cell": [[5.797, 0.0, 0.0], [0.0, 5.797, 0.0], [0.0, 0.002071, 50.153162]], "positions": [[1.300315, 1.634497, 50.039055], [1.262827, 1.636436, 8.553681], [1.262512, 1.638933, 17.086317], [4.161327, 1.263571, 8.554228], [4.16833, 1.274042, 17.117756], [1.677977, 4.57505, 50.040873], [1.635673, 4.534936, 8.553681], [1.633327, 4.536095, 17.090177], [4.534173, 4.162071, 8.554228], [4.524846, 4.173957, 17.120741], [0.088451, 0.015227, 2.153232], [0.000903, 0.000941, 10.692443], [0.045506, -0.000378, 19.243044], [2.812836, 2.90959, 2.141589], [2.897597, 2.899441, 10.692443], [2.849572, 2.88927, 19.241616], [1.63256, 1.268019, 4.323772], [1.635673, 1.263947, 12.831205], [1.675973, 1.221572, 21.519248], [4.519189, 1.618471, 4.255392], [4.534173, 1.636812, 12.830657], [4.572487, 1.671912, 21.274253], [1.270492, 4.166052, 4.322668], [1.262827, 4.162447, 12.831205], [1.250622, 4.149182, 21.412321], [4.180961, 4.515242, 4.25245], [4.161327, 4.535312, 12.830657], [4.114829, 4.580515, 21.360274], [5.780299, 0.002496, 6.421302], [5.796097, 0.001318, 14.96942], [2.91688, 2.902411, 6.419143], [2.899403, 2.899818, 14.96942], [3.058172, 2.8625, 23.481494], [-0.013684, 0.03586, 0.023906], [0.0, 0.000753, 8.553954], [0.003601, 0.004775, 17.104562], [2.8985, 2.899253, 8.553954], [2.894609, 2.90142, 17.104603], [0.008415, -0.000593, 4.28673], [0.0, 0.00113, 12.830931], [-0.006876, 0.005062, 21.380142], [2.893505, 2.898311, 4.283341], [2.8985, 2.89963, 12.830931], [2.911717, 2.897691, 21.38003], [2.901861, 0.000534, 2.1548], [2.899055, 0.000941, 10.692443], [2.898737, 0.006553, 19.248851], [5.799522, 2.894043, 2.165785], [5.796445, 2.899441, 10.692443], [5.799725, 2.912472, 19.219699], [2.902104, -0.0037, 6.418963], [2.897945, 0.001318, 14.96942], [-0.00203, 2.895009, 6.419857], [0.000555, 2.899818, 14.96942], [0.012999, 2.909123, 23.472468], [1.306093, 1.587231, 25.420237], [1.29535, 1.606571, 33.43711], [1.310187, 1.590117, 41.642547], [4.143232, 1.210821, 25.707375], [4.149808, 1.255232, 34.019618], [4.142595, 1.248812, 42.204422], [4.138399, 1.254995, 0.127663], [1.679405, 4.543901, 25.323096], [1.647192, 4.54591, 33.511582], [1.631023, 4.529314, 41.686633], [4.55096, 4.141003, 25.758744], [4.50165, 4.194571, 34.09409], [4.500055, 4.196495, 42.269872], [4.572038, 4.135958, 0.173601], [0.33816, -0.154657, 27.623132], [0.390704, 0.074383, 35.814045], [0.369328, -0.064375, 44.002974], [2.590551, 3.008724, 27.618439], [2.514724, 2.941434, 35.814045], [2.567228, 2.973421, 44.010095], [1.301837, 1.588439, 29.946606], [1.29535, 1.606571, 38.190981], [1.322815, 1.591737, 46.341671], [4.120584, 1.217941, 29.423289], [4.149808, 1.255232, 37.608472], [4.143989, 1.237844, 45.853526], [1.631081, 4.521466, 29.944681], [1.647192, 4.54591, 38.116509], [1.681948, 4.570895, 46.287699], [4.520819, 4.166482, 29.398288], [4.50165, 4.194571, 37.534], [4.550982, 4.158964, 45.791812], [5.586923, 5.786551, 23.486441], [5.407038, 5.690415, 31.718492], [5.406296, 5.726759, 39.910936], [5.480732, 5.640961, 48.100623], [3.287086, 2.850091, 31.719663], [3.282276, 2.859708, 39.910936], [3.242442, 2.897868, 48.118222], [0.031167, 0.006266, 25.562251], [0.0, 0.002071, 33.7656], [-0.006782, 0.025597, 41.950522], [2.894072, 2.876652, 25.564608], [2.8985, 2.900571, 33.7656], [2.894625, 2.903922, 41.955976], [2.907338, 2.929677, 0.026158], [-0.0138, 0.030371, 29.679256], [0.0, 0.002071, 37.862491], [0.018595, 0.049772, 46.045376], [2.904141, 2.900273, 29.674825], [2.8985, 2.900571, 37.862491], [2.870069, 2.907824, 46.05929], [2.905748, 5.69185, 27.585669], [2.922827, 5.672579, 35.814045], [2.914309, 5.696704, 44.022002], [5.791469, 3.044592, 27.617634], [5.749628, 2.824545, 35.814045], [5.73531, 3.004198, 44.017943], [2.937827, 0.017818, 23.477123], [2.867432, 0.131557, 31.714401], [2.874173, 0.128563, 39.910936], [2.880274, 0.140392, 48.117647], [0.037229, 3.039122, 31.706562], [0.047372, 2.976597, 39.910936], [-0.102273, 3.131747, 48.141214]]}}, "run_times": ["r²SCAN relaxation of a strained layer in the DFT code, 4 runs (20 atoms): 38 to 75 s each on 16 vCPUs (AMD EPYC, Intel Xeon).", "r²SCAN bands and permittivity of a strained layer in the DFT code, 2 runs (20 atoms): 179 to 231 s each on 16 vCPUs (AMD EPYC, Intel Xeon).", "r²SCAN, HSE06, dielectric-dependent hybrid and spin–orbit levels of a strained layer in the DFT code, 2 runs (20 atoms): 173 to 188 s each on 16 vCPUs (AMD EPYC).", "r²SCAN relaxation of the superlattice (120 atoms): 613 s on 16 vCPUs (AMD EPYC)."]}